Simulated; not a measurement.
{"formula": "CaMgSi2O6", "space_group": "C2/c", "property": "point defect", "of": {"defect": "F on O's site", "site": ["O", "8f", 0.1382, 0.2505, 0.6798]}, "method": {"name": "HSE06 supercell at one k-point, with the atoms held where r²SCAN left them after a search in PBEsol, and corrected for its size", "program": "VASP 6.6.1, with our DFT code for the band gap and the permittivities, and pydefect 0.10.1 for the correction", "known_error": "Twenty donors' levels were 0.13 eV from measured ones on average, but the eight deeper than 0.1 eV were 0.3 off and the worst 1.2."}, "notes": ["Only the nearest neighbours are listed, so longer bonds may be left out.", "The remaining notes are on the crystal's structure and ground state.", "The gap in r²SCAN is typically 20 to 30% too narrow, by our tests."], "caution": "Some of these results are doubtful; see the notes after them.", "values": {"host_band_gap_eV": 7.01, "stable_charges": [1, -1], "transition_levels": [{"charges": "+1/-1", "above_valence_band_eV": 5.67, "below_conduction_band_eV": 1.34}]}, "structure": {"cell": {"a": 9.759, "b": 8.907, "c": 5.26, "beta": 105.98}, "sites": [["Ca", "4e", 0, 0.1993, 0.25], ["Mg", "4e", 0, 0.5913, 0.25], ["Si", "8f", 0.2136, 0.0935, 0.7691], ["O", "8f", 0.1157, 0.4123, 0.1425], ["O", "8f", 0.1382, 0.2505, 0.6798], ["O", "8f", 0.1494, 0.0174, 0.0028]], "relaxed_in": "r²SCAN", "starting_structure": "a measured one from the Crystallography Open Database"}, "ground_state": {"method": "r²SCAN", "program": "our DFT code", "energy_above_hull_meV_per_atom": 0, "magnetic_order": "none"}, "notes_on_the_results": {"notes": ["Charges from +1 to −1 were calculated, in a supercell of 80 atoms whose images lie 9.8 Å apart. There, at one mean-value k-point, away from Γ, VASP relaxed 13 defect structures with PBEsol, and then, with r²SCAN, the best at each charge that the defect held. A relaxation stops, often at its first step in the second functional, once it is predicted to gain under 4 meV more in the first or 8 meV in the second, and that gain is counted. One that runs out of steps may have up to 50 meV left. The size correction (after Kumagai and Oba) uses a static permittivity of 7.3 to 9.5 by axis. Of three sites it is on the one that is lowest at a charge of +1, by 0.46 and 1.39 eV in PBEsol. Its other charges were started only there, and on another site its levels may differ.", "VASP then ran HSE06 on three of the defect's structures and on the perfect cell, with the atoms held. Those are the states that were stable in r²SCAN or might become so, and the hybrid hasn't tested any other charge. The valence-band top is the perfect cell's highest level, moved by r²SCAN's step from its k-point to the true top, and the gap of 7.0 eV is HSE06's by our DFT code.", "As the Fermi level rises through the gap, the defect's charge goes from +1 to −1. (+1/−1) lies 5.67 eV above the valence-band top and 1.34 eV below the conduction-band bottom. It takes more than one electron at once (negative U), and there the charge 0 lies 0.64 eV higher.", "Counting from the valence-band top, the study from r²SCAN's energies, in the same gap, has (+1/−1) at 5.66 eV.", "At a charge of +1, it has 1 Si at 1.66 Å, 1 Mg at 2.32 Å and 1 Ca at 2.53 Å, where O had 1 Si at 1.59 Å, 1 Mg at 2.05 Å and 1 Ca at 2.34 Å. At a charge of −1, it has 2 Si at 1.98 to 2.33 Å, 3 O at 2.35 to 2.38 Å and 2 Ca at 2.45 Å, where O had 1 Si at 1.59 Å, 1 Mg at 2.05 Å and 1 Ca at 2.34 Å (of which 1 Mg is now 2.98 Å away), and lies 1.5 Å off the site.", "HSE06 often makes so wide a gap too narrow, by a few tenths of an eV or, in the widest, by over 2 eV, so levels may lie further from one edge or both than is given, and one just inside the true gap may be missed.", "The remaining notes are on the crystal's structure and ground state.", "Learned potentials relaxed some other structures of this formula and put them higher, and DFT didn't calculate them, so one may still be lower."]}, "run_times": {"this_property": ["Our DFT code, r²SCAN single point (20 atoms, 45 k-points): 6 s on 4 vCPUs (AMD EPYC).", "Our DFT code, HSE06 single point (20 atoms, 30 k-points): 35 s on 16 vCPUs (AMD EPYC).", "Our DFT code, r²SCAN single point with band energies (20 atoms, 90 k-points, bands at 4 k-points): 21 s on 4 vCPUs (AMD EPYC).", "Our DFT code, r²SCAN DFPT Γ-point phonons, permittivity and Born charges with their ground state (20 atoms, 45 k-points, further k-points of its own for the field's response): 82 s on 16 vCPUs (Intel Xeon).", "pydefect, finite-size charge corrections, 14 runs: 2 to 5 s each on 4 vCPUs (AMD EPYC), summing to 42 s.", "Its runs, timed or not, include those on the perfect crystal, and the semilocal search for the defect's structures."]}}